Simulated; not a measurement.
{"material": "amorphous SiO₂/largely crystalline HfO₂ with an oxide layer of 75% Ga and 25% Nd", "family": "dipole layers between amorphous silica and largely crystalline hafnia", "design": {"dopant": "Ga", "codopant": "Nd", "share": 25}, "added_cations_1e14_per_cm2": {"Ga": 5.44, "Nd": 1.81}, "method": "Learned potentials made this structure. NEP89 quenched the two films, and PET-MAD relaxed them, and then, with every mass set to 25 u, melted the middle of the stack at 5000 K, held it at 3200 K for 4.5 ps, cooled it to 1400 K in 9 ps and then to 100 K, and relaxed it. r²SCAN in our DFT code at 500 eV (PAW, Γ point, dipole correction) then relaxed it for up to 12 steps, towards 0.12 eV/Å. Atoms tagged 0 stayed where the potentials put them, and those tagged 2 moved as one body. The undoped stacks' and crystalline oxides' values were calculated beforehand in our DFT code, with the same PAW files. A threshold shift is the vacuum step of a blank, which is the same stack with a layer of HfO₂, less this stack's. The learned potential is poor for open 4f shells, so it melted La in place of Nd, and only the DFT relaxation tells the two apart. There Nd is trivalent, with its 4f electrons held in the core, so their levels are left out of the gap.", "check_against_measurements": "This method missed its check: for six elements, differences between mean shifts were 0.32 V off, where 0.25 was allowed and predicting no change gives 0.44. That supports a large change's direction, and not its size. The other quantities are unchecked. No measured shift was compared for Ga. No measured shift was compared for Nd.", "limits": "There is no silicon channel, gate metal or fixed charge, and the layer was put at the interface by hand. The potentials have no explicit long-range electrostatics. PET-MAD's energies favour large dipoles more than r²SCAN's do, so it probably exaggerates differences between layers. The slab's free faces can set its gap. The melt's height is fixed by an assumed volume for each oxide, which the added thickness mostly repeats.", "note": "This is one small glass. Its step scatters from glass to glass by 0.6 to 1.2 V, depending on the layer, so only the mean of many is a prediction. A state's shares are as our DFT code divides it among the atoms, and another division would give other shares.", "caution": "Some of these results are doubtful; see the notes after them.", "zero_of_the_shifts": "The blank only adds HfO₂ to HfO₂, which should shift nothing, yet its vacuum step lies 0.26 ± 0.05 V from that of the stack with no layer, for an unknown cause. So the zero of these shifts is unsure by about that much, and those from the blank were mostly more negative than the measured ones. This layer's mean shift is negative from the blank and positive from the stack with no layer, so the calculation doesn't show which way it moves a threshold.", "threshold_shift_of_all_cells_V": {"mean": -0.177, "standard_error": 0.075, "cells": 128, "mean_from_the_stack_with_no_layer": 0.088}, "r2SCAN": {"vacuum_step_hafnia_less_silica_eV": -0.265, "slab_gap_eV": 3.957, "highest_filled_state_shares": {"Si": 0.0, "O": 0.95, "Hf": 0.04, "Ga": 0.0, "Nd": 0.0}, "lowest_empty_state_shares": {"Si": 0.11, "O": 0.61, "Hf": 0.09, "Ga": 0.16, "Nd": 0.03}, "threshold_shift_V": -0.356, "largest_force_left_eV_per_angstrom": 0.111, "dopants": {"Ga": {"effective_coordination_number": 3.92, "oxygen_bond_angstrom": 1.863, "share_of_its_oxygens_on_Si": 0.48, "share_of_its_oxygens_on_Hf": 0.52}, "Nd": {"effective_coordination_number": 5.66, "oxygen_bond_angstrom": 2.405, "share_of_its_oxygens_on_Si": 0.64, "share_of_its_oxygens_on_Hf": 0.27}}, "Si_O_Si_bridges": 40, "oxygens_on_one_Si": 16, "O_O_bonds": 0}, "structure_from_the_learned_potentials": {"cell_angstrom": [10.5, 10.5, 29.0], "elements": "Si O O Si Si O O O O Si O O O Si O Si O Si O O O O Si O Si Si Si Si O O Si O O O Si Si Si Si O O O O Si O O O Si O O O O O O O O Si O O O O O O O O O Si O Si O Si O Si O O O Hf O O Hf O Hf Hf Hf O O Hf Hf O Hf O O O Hf O Hf O O O O O Hf Hf O O Hf O Hf O O O O O O Hf Hf O O Hf O O O O O Hf O Hf O O O Hf O Hf O O O Hf Hf O O Hf O O O O O Ga Ga O Nd Ga Nd Ga O O O O O O O O Ga O O Ga", "tags": "01111010111010101101110001110011001101001000010100111111110111100010000121221121212121122221121111212221221111211112212212112222221221121211212111111111111111111111", "positions_angstrom": [[6.169, 8.598, 8.528], [1.959, 9.952, 11.186], [9.852, 3.156, 9.812], [0.631, 9.027, 10.974], [7.844, 6.27, 11.519], [3.147, 6.063, 6.769], [1.203, 7.548, 11.351], [7.966, 6.501, 6.025], [5.342, 8.026, 9.837], [8.664, 0.151, 11.463], [9.96, 9.698, 11.89], [3.481, 0.656, 8.188], [6.398, 3.681, 16.789], [1.668, 5.991, 7.459], [4.91, 7.648, 12.486], [1.436, 3.488, 6.159], [5.874, 8.752, 14.512], [2.468, 0.033, 12.643], [7.749, 8.847, 8.719], [0.618, 3.242, 15.018], [5.07, 1.198, 10.211], [3.505, 9.56, 13.43], [9.06, 3.06, 6.505], [9.16, 4.525, 7.15], [2.323, 1.757, 8.376], [10.154, 4.108, 11.08], [7.865, 3.758, 15.985], [1.909, 6.343, 10.524], [2.502, 4.258, 5.146], [5.231, 5.897, 5.368], [9.016, 8.032, 9.277], [8.669, 4.84, 11.469], [0.892, 1.212, 8.898], [1.892, 6.64, 8.938], [4.962, 6.969, 11.027], [0.828, 4.121, 13.631], [6.396, 6.218, 6.512], [4.404, 8.279, 13.934], [6.425, 4.864, 7.45], [9.197, 1.808, 7.538], [8.026, 2.395, 15.117], [5.918, 7.503, 7.368], [6.14, 3.351, 6.873], [2.119, 2.193, 6.824], [5.834, 2.175, 7.942], [2.951, 2.649, 9.67], [3.899, 4.96, 5.796], [3.518, 6.219, 10.837], [10.445, 3.09, 5.565], [4.702, 3.563, 6.124], [1.231, 10.251, 16.361], [3.269, 1.45, 12.196], [0.912, 5.074, 10.756], [0.04, 3.281, 12.426], [6.297, 5.967, 11.101], [3.999, 2.228, 10.883], [4.748, 3.318, 11.801], [8.959, 0.716, 9.94], [7.493, 2.953, 5.99], [7.772, 4.861, 14.738], [8.63, 7.358, 10.681], [10.399, 8.86, 9.503], [1.304, 0.529, 13.562], [9.209, 6.753, 8.356], [0.376, 6.528, 6.538], [5.028, 0.92, 8.607], [8.523, 1.415, 12.454], [9.854, 1.72, 9.021], [5.696, 10.062, 8.107], [9.309, 6.097, 6.908], [1.32, 4.409, 7.519], [1.74, 3.473, 16.272], [7.375, 10.193, 22.036], [9.353, 3.723, 20.002], [2.122, 2.458, 23.801], [5.626, 3.829, 22.326], [5.242, 0.991, 20.087], [7.097, 8.931, 17.936], [3.877, 6.413, 23.429], [1.81, 7.832, 17.214], [2.125, 3.828, 22.328], [5.558, 10.242, 18.488], [9.124, 9.079, 22.329], [9.739, 1.117, 19.749], [5.628, 5.267, 23.852], [3.658, 2.216, 19.625], [0.26, 7.582, 19.724], [7.374, 7.667, 21.845], [0.377, 6.414, 23.429], [0.372, 7.666, 21.844], [9.125, 7.709, 23.802], [2.198, 8.442, 20.103], [10.5, 8.492, 16.634], [5.627, 0.018, 23.852], [9.404, 5.222, 18.625], [5.217, 2.556, 14.384], [5.963, 0.442, 16.495], [0.763, 5.801, 19.083], [2.122, 7.708, 23.804], [9.082, 10.143, 16.712], [2.124, 9.078, 22.33], [7.377, 6.414, 23.428], [3.87, 7.666, 21.845], [4.233, 3.381, 18.022], [0.375, 1.165, 23.426], [0.375, 10.192, 22.038], [0.531, 2.553, 19.61], [9.002, 6.39, 20.283], [9.492, 7.376, 18.001], [2.041, 0.989, 19.524], [0.371, 2.416, 21.842], [8.149, 9.869, 14.407], [4.102, 6.256, 17.994], [5.567, 4.907, 18.511], [7.388, 7.398, 19.662], [9.125, 0.017, 23.852], [3.869, 2.416, 21.843], [4.875, 2.207, 16.416], [0.377, 4.943, 22.039], [2.126, 0.016, 23.853], [7.323, 1.053, 18.712], [5.622, 2.459, 23.798], [2.229, 3.54, 20.254], [4.034, 7.581, 19.674], [2.128, 5.266, 23.854], [3.876, 1.165, 23.427], [9.122, 2.459, 23.798], [3.876, 4.942, 22.039], [5.623, 7.709, 23.8], [9.126, 3.83, 22.326], [1.09, 2.89, 17.636], [7.376, 1.166, 23.425], [3.874, 10.192, 22.039], [8.876, 8.887, 20.219], [2.1, 5.024, 16.227], [5.625, 9.08, 22.328], [2.226, 9.996, 18.047], [7.371, 2.418, 21.842], [5.762, 3.59, 20.112], [8.914, 10.245, 18.744], [9.126, 5.268, 23.852], [5.6, 6.293, 20.039], [7.376, 4.945, 22.036], [5.662, 8.824, 20.143], [9.57, 7.606, 15.207], [2.959, 6.591, 16.508], [7.252, 8.819, 13.233], [4.016, 8.948, 18.179], [9.985, 0.938, 14.756], [3.657, 2.955, 13.536], [7.066, 3.034, 13.01], [7.288, 9.739, 16.026], [9.07, 4.123, 16.956], [7.359, 5.79, 18.309], [7.361, 9.69, 11.623], [3.897, 0.932, 17.815], [2.395, 4.19, 13.276], [0.083, 5.527, 13.674], [7.867, 6.954, 13.016], [0.331, 9.412, 18.627], [6.829, 2.043, 20.113], [3.683, 7.291, 14.953], [3.011, 2.599, 15.624], [9.034, 6.164, 14.357]]}, "structure_after_r2SCAN": {"cell_angstrom": [10.5, 10.5, 29.0], "elements": "Si O O Si Si O O O O Si O O O Si O Si O Si O O O O Si O Si Si Si Si O O Si O O O Si Si Si Si O O O O Si O O O Si O O O O O O O O Si O O O O O O O O O Si O Si O Si O Si O O O Hf O O Hf O Hf Hf Hf O O Hf Hf O Hf O O O Hf O Hf O O O O O Hf Hf O O Hf O Hf O O O O O O Hf Hf O O Hf O O O O O Hf O Hf O O O Hf O Hf O O O Hf Hf O O Hf O O O O O Ga Ga O Nd Ga Nd Ga O O O O O O O O Ga O O Ga", "tags": "01111010111010101101110001110011001101001000010100111111110111100010000121221121212121122221121111212221221111211112212212112222221221121211212111111111111111111111", "positions_angstrom": [[6.169, 8.598, 8.528], [1.932, 10.036, 11.117], [9.818, 3.18, 9.775], [0.618, 9.087, 10.938], [7.806, 6.337, 11.5], [3.147, 6.063, 6.769], [1.2, 7.616, 11.329], [7.966, 6.501, 6.025], [5.311, 8.041, 9.81], [8.635, 0.204, 11.438], [9.923, 9.731, 11.837], [3.481, 0.656, 8.188], [6.429, 3.923, 16.656], [1.668, 5.991, 7.459], [4.874, 7.747, 12.435], [1.436, 3.488, 6.159], [5.83, 8.918, 14.428], [2.424, 0.16, 12.565], [7.749, 8.847, 8.719], [0.608, 3.372, 14.905], [5.066, 1.222, 10.202], [3.462, 9.694, 13.349], [9.06, 3.06, 6.505], [9.16, 4.525, 7.15], [2.323, 1.757, 8.376], [10.09, 4.158, 11.03], [7.873, 3.972, 15.835], [1.877, 6.38, 10.528], [2.502, 4.258, 5.146], [5.231, 5.897, 5.368], [9.029, 8.047, 9.261], [8.598, 4.876, 11.434], [0.892, 1.212, 8.898], [1.892, 6.64, 8.938], [4.922, 7.008, 11.014], [0.807, 4.236, 13.514], [6.396, 6.218, 6.512], [4.369, 8.427, 13.857], [6.425, 4.864, 7.45], [9.197, 1.808, 7.538], [8.053, 2.578, 15.019], [5.918, 7.503, 7.368], [6.14, 3.351, 6.873], [2.119, 2.193, 6.824], [5.834, 2.175, 7.942], [2.966, 2.691, 9.618], [3.899, 4.96, 5.796], [3.485, 6.244, 10.846], [10.445, 3.09, 5.565], [4.702, 3.563, 6.124], [1.194, 10.554, 16.194], [3.259, 1.562, 12.142], [0.835, 5.14, 10.709], [-0.007, 3.343, 12.374], [6.262, 6.019, 11.091], [4.017, 2.293, 10.84], [4.781, 3.41, 11.707], [8.94, 0.73, 9.909], [7.493, 2.953, 5.99], [7.747, 5.002, 14.536], [8.651, 7.373, 10.659], [10.406, 8.886, 9.457], [1.232, 0.669, 13.426], [9.209, 6.753, 8.356], [0.376, 6.528, 6.538], [5.028, 0.92, 8.607], [8.501, 1.491, 12.399], [9.854, 1.72, 9.021], [5.696, 10.062, 8.107], [9.309, 6.097, 6.908], [1.32, 4.409, 7.519], [1.725, 3.69, 16.137], [7.376, 10.514, 21.857], [9.364, 4.029, 19.798], [2.122, 2.779, 23.623], [5.626, 4.15, 22.148], [5.243, 1.308, 19.921], [7.082, 9.225, 17.765], [3.878, 6.734, 23.25], [1.782, 8.125, 17.046], [2.126, 4.149, 22.15], [5.537, 10.534, 18.342], [9.125, 9.4, 22.15], [9.714, 1.402, 19.611], [5.628, 5.588, 23.674], [3.639, 2.516, 19.467], [0.255, 7.892, 19.56], [7.374, 7.988, 21.666], [0.378, 6.735, 23.25], [0.373, 7.987, 21.666], [9.126, 8.03, 23.623], [2.195, 8.753, 19.918], [10.478, 8.768, 16.463], [5.627, 0.339, 23.673], [9.407, 5.532, 18.437], [5.243, 2.789, 14.268], [5.944, 0.703, 16.332], [0.761, 6.133, 18.874], [2.123, 8.029, 23.625], [9.08, 10.442, 16.544], [2.125, 9.399, 22.152], [7.377, 6.735, 23.25], [3.87, 7.987, 21.667], [4.238, 3.677, 17.863], [0.376, 1.486, 23.248], [0.376, 10.513, 21.86], [0.524, 2.817, 19.475], [9.005, 6.683, 20.106], [9.453, 7.7, 17.847], [2.037, 1.268, 19.383], [0.372, 2.737, 21.664], [8.148, 9.995, 14.306], [4.057, 6.519, 17.86], [5.574, 5.207, 18.349], [7.393, 7.692, 19.491], [9.126, 0.338, 23.674], [3.869, 2.737, 21.664], [4.893, 2.479, 16.295], [0.377, 5.264, 21.861], [2.126, 0.338, 23.674], [7.315, 1.35, 18.537], [5.623, 2.78, 23.619], [2.222, 3.847, 20.073], [4.022, 7.878, 19.503], [2.128, 5.587, 23.675], [3.876, 1.486, 23.248], [9.123, 2.78, 23.619], [3.876, 5.264, 21.86], [5.623, 8.03, 23.622], [9.126, 4.151, 22.148], [1.097, 3.115, 17.504], [7.376, 1.487, 23.246], [3.875, 10.513, 21.86], [8.864, 9.194, 20.045], [2.009, 5.256, 16.072], [5.625, 9.401, 22.149], [2.208, 10.289, 17.874], [7.371, 2.739, 21.663], [5.774, 3.905, 19.94], [8.915, 10.547, 18.576], [9.127, 5.589, 23.674], [5.603, 6.598, 19.861], [7.377, 5.266, 21.858], [5.656, 9.13, 19.966], [9.635, 7.746, 15.07], [2.879, 6.805, 16.414], [7.219, 8.922, 13.178], [4.007, 9.234, 18.006], [9.945, 1.137, 14.628], [3.661, 3.134, 13.439], [7.088, 3.171, 12.939], [7.266, 9.982, 15.91], [9.088, 4.441, 16.748], [7.359, 6.097, 18.127], [7.321, 9.76, 11.556], [3.879, 1.224, 17.665], [2.361, 4.31, 13.108], [0.053, 5.636, 13.525], [7.823, 7.08, 12.962], [0.32, 9.712, 18.455], [6.833, 2.354, 19.935], [3.645, 7.438, 14.863], [3.03, 2.871, 15.481], [9.047, 6.306, 14.261]]}, "notes_on_the_results": {"known_limit": "Where our DFT code holds a lanthanide's 4f shell in the core, it uses pslibrary's PAW files with an added f projector. That projector was set by agreement with VASP, so a repeat in VASP isn't wholly independent. "}, "run_times": ["melt and quench of 2 cells with the learned potential PET-MAD, 64 runs (164 atoms): 2,640 to 5,559 s each on 4 vCPUs (AMD EPYC, Intel Xeon).", "r²SCAN relaxation in our DFT code, 128 runs (164 atoms): 117 to 1,167 s each on 16 vCPUs (AMD EPYC, Intel Xeon).", "HSE06 single point in our DFT code, 4 runs (164 atoms): 481 to 775 s each on 16 vCPUs (AMD EPYC, Intel Xeon)."]}